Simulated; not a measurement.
{"title": "Cl₂ breaking the Si–O back bond of (*O)₃SiCl, on α-cristobalite SiO₂(101) with 4.9 Cl per nm²", "sort": "cleavage of a back bond", "process": "chemical etching, by neutral molecules or atoms in a vacuum, with no ions, light or solvent", "equation": "(*O)₃SiCl + Cl₂(g) → (*O)₂SiCl₂ + *OCl", "notation": "A star marks an atom that is bound to the rest of the solid, a dot a dangling bond, and (g) one molecule or atom in the gas.", "surface": "α-cristobalite SiO₂(101) with 4.9 Cl per nm².", "molecules": ["Cl₂, chlorine"], "series": [{"series": "A molecule breaks one of a surface atom's bonds (the proton's relay: none; the surface: α-cristobalite SiO₂(101) with 4.9 Cl per nm²; the site: 1; the bond: to *O (a back bond); the atom's end groups: Cl; the atom's bonds to the solid: 3)", "what_changes": "the etchant", "here": "Cl₂"}, {"series": "A molecule breaks one of a surface atom's bonds (the etchant: Cl₂; the proton's relay: none; the atom's end groups: Cl; the atom's bonds to the solid: 3; the kind of bond: one to the solid)", "what_changes": "the surface and its site, and where an atom has unlike bonds the one that breaks", "here": "α-cristobalite SiO₂(101) with 4.9 Cl per nm²; site 1; (*O)₃SiCl; bond to *O (a back bond)"}, {"series": "A molecule breaks one of a surface atom's bonds (the etchant: Cl₂; the proton's relay: none; the surface: α-cristobalite SiO₂(101) with 4.9 Cl per nm²; the site: 1; the atom's end groups at first: Cl; the kind of bond: one to the solid; the earlier steps' gas: HCl)", "what_changes": "the number of earlier steps on that atom", "here": "0, (*O)₃SiCl, bond to *O (a back bond)"}, {"series": "A molecule breaks one of a surface atom's bonds (the etchant: X₂; the proton's relay: none; the surface: α-cristobalite SiO₂(101) with 4.9 X per nm²; the site: 1; the bond: to *O (a back bond); the atom's end groups: X; the atom's bonds to the solid: 3)", "what_changes": "the halogen X", "here": "Cl"}], "method": {"slab": "The slab was cut from the bulk crystal, with two sheets of tetrahedra. Its lowest layers are held at the bulk's places, and their cut bonds are capped with H. Its top was annealed with the learned potential PET-MAD-S 1.6, and r²SCAN+rVV10 then chose among several forms. For this record DFT relaxed all but the 40 held atoms of the slab's 104 (Si₃₂H₈O₅₆Cl₈), in a periodic cell of 12.86 by 12.86 Å at 99° (1.63 nm²) that is 25 Å high. The cell's sides and the held atoms' places were set beforehand, with our DFT code, another plane-wave PAW code.", "dft": "Plane-wave PAW DFT in VASP 6.6.1, with a cutoff of 500 eV, the Γ point alone, Gaussian smearing of 0.01 eV and a dipole correction. Each gas is one molecule in a box, at the same cutoff. The PAW datasets are VASP's Cl_h, H_GW, O_GW_new and Si, whose projectors are applied in real space on slabs. Structures were converged on r²SCAN+rVV10's own forces, to 0.03 eV/Å unless a doubt says otherwise, by our optimiser, in which a learned potential only chooses the next point. Each energy is then a single point from a fresh start, with its total moment held at a whole number. Where a closed shell on a slab had orbitals that polarise easily, or a narrow gap, a start with opposed moments was tried too, and a triplet if that won, if the gap was narrow or, in r²SCAN+rVV10, if one atom had filled and empty levels close together. A molecule with a small gap was tried at other total moments. Other methods began from r²SCAN+rVV10's moments, and on a slab kept an open shell's total. The lowest state is given, and that search can miss a lower one. The values in HSE06-D3(BJ), rev-vdW-DF2 and RPBE are such single points on r²SCAN+rVV10's structures, and not those methods' own minima or saddles. RPBE has no dispersion term, so can put a state that dispersion binds, as it does a large adsorbed molecule, far too high. Short launches in RPBE start each run, seed its spins, and print the charges of r²SCAN+rVV10's orbitals, which they then hold still. Their energies and forces, of which VASP can warn, aren't used. HSE06's exact exchange is on VASP's coarser grid (PRECFOCK = Fast), which by an estimate puts about 1% of such cases off by 0.02 to 0.05 eV, or over 10% of a small value.", "search": "Paths were searched with the potential PET-MAD (PET-MAD-S 1.6, learned from r²SCAN without spin), with D3(BJ) added. From 3 choices of reacting atoms it relaxed 112 poses with the bonds half made, tried to climb from 16 of them to saddles, and drove the bonds from 10 other starts, and found 12 paths, repeats included. 4 of the lowest paths were then tried in DFT. The record gives one that runs downhill from the gas if there is one, and otherwise the lowest, preferring those without side reactions. Each saddle has a negative curvature in DFT, and was followed down on both sides. A lower path, or another reaction altogether, may exist. Any barrier between the gas and the path's start wasn't searched for in DFT. Beside those counts, a second search from 34 new starts, with another learned potential, offered DFT two further paths. The path that is given came from it. Paths that begin after some other reaction were refused. That was so for 1 of the first search's tries, so another reaction may come first. The lowest product was also sought by a second search, from new starts.", "clusters": "A value “on a cluster” is the slab's in HSE06-D3(BJ), plus the named method's less HSE06-D3(BJ)'s on H5Cl3O3Si2, which is cut from each structure around the reacting atoms, with H on its 5 cut bonds. A gas is its own cluster. Those runs are PySCF's, all-electron and scalar-relativistic (X2C), with density fitting and no counterpoise correction. The functionals are in x2c-TZVPPall with added diffuse functions, and the VV10 and rVV10 terms are evaluated on densities that were converged without them. CCSD(T) is on restricted Hartree–Fock orbitals in x2c-TZVPPall, with a frozen core, and without the empty natural orbitals that MP2 and HSE06 hardly fill. MP2 adds those orbitals and the step to x2c-QZVPPall with diffuse functions, without extrapolating. Whatever the cluster leaves out, such as most of a molecule's binding by dispersion, stays the hybrid's. As a test of the cut, the change from r²SCAN+rVV10 to HSE06-D3(BJ) in the barrier differs by 0.03 eV between cluster and slab, or 1% of that value. In six steps of deposition, ωB97M-V's values on a cluster lay a mean 0.07 eV (6%) from its values on the whole slab in our DFT code, mostly binding more, and 0.19 eV (25%) for one adsorption.", "zero_point_terms": "They are harmonic, from the vibrations of 8 atoms at and around the reacting bonds, with all the others held. DFT's are from central differences of 0.03 Å, which soften the turning of an X–H, so that a free H₂'s or HF's reads up to about 200i cm⁻¹. "}, "known_errors": ["Where 17 saddles from the same search were set against experiments, mostly for small molecules on silicon and metals, r²SCAN+rVV10's energy from the gas was off by 0.38 eV on average (70% of their mean size), and too low in 16. Against seven measured activation energies of eliminations from silanes, halodisilanes and germanes in the gas, r²SCAN+rVV10 with zero-point terms was off by 0.18 eV on average (8%), and missed our mark on the changes between like reactions (0.28 eV off, or about 100% of their mean size). On those molecules ωB97M-V (7%) and CCSD(T) (5%) met our marks. The highest step of one atom's removal didn't predict the measured activation energies of eight whole etches of Si and SiO₂, and missed our mark. Three of those, all by halogens or their atoms, had a stage for which no path to a stable product was found, and the other five were off by 0.8 eV on average (about 80%). These checks, and any counts of repeated searches, are from calculations in our DFT code, another code. The quickest 26 of 28 steps that were searched afresh in both codes had the same sort of outcome, though in one a search found only a part of the path. Their r²SCAN+rVV10 barriers and other energies differed by a mean 0.018 eV (under 2%), and by at most 0.05 eV but for two reaction energies (0.13 and 0.28 eV), whose searches probably found different products. The other 2 weren't compared.", "In a random 44 steps with a whole barrier, a harder search from another seed moved that by a mean 0.04 eV (3%), and lowered no highest saddle by over 0.05 eV, but in two it found only a barrier 0.3 or 0.5 eV (5 or 48%) higher. Of eight with a partial or stray path, it lowered one by 1.05 eV (75% of those barriers' mean). Of 11 with no barrier, it gave a saddle in one. ", "Energies are electronic ones, extrapolated to no smearing, with no zero-point, thermal or entropy terms and no spin–orbit coupling. They hold for this slab and coverage, and the slab's size wasn't varied for this case."], "doubts": ["In this step both of the molecule's halves form new bonds. A step in which one atom is taken and the rest escapes as a radical wasn't searched, and may be easier."], "reacting_bonds": {"mechanism_searched": "The reacting Si atom gains Cl, and the O atom from which it parts gains Cl.", "site_and_mechanism": "directly", "bonds_to_form": ["Si81–Cl105", "O57–Cl106"], "bonds_to_break": ["Cl105–Cl106", "Si81–O57"]}, "outcome": "One saddle was found on the path.", "values": [{"quantity": "barrier", "definition": "The energy of the saddle less that of the adsorbed complex. The path itself starts 0.04 eV above the latter, and no barrier between those two was calculated.", "eV": {"r²SCAN+rVV10": 2.99, "CCSD(T) on a cluster": 3.65, "HSE06-D3(BJ)": 3.28, "rev-vdW-DF2": 2.76, "RPBE": 3.18, "ωB97M-V on a cluster": 3.62}, "agreement": "The slab's 3 methods with dispersion span 0.52 eV, or 17% of r²SCAN+rVV10's value.", "zero_point_term_to_add_eV": {"r²SCAN+rVV10": -0.02}}, {"quantity": "saddle's energy from the gas", "definition": "The energy of the saddle less that of the reactants apart. It's negative where the saddle lies below the gas's level.", "eV": {"r²SCAN+rVV10": 2.72, "CCSD(T) on a cluster": 3.39, "HSE06-D3(BJ)": 3.0, "rev-vdW-DF2": 2.51, "RPBE": 3.43, "ωB97M-V on a cluster": 3.34}, "agreement": "The slab's 3 methods with dispersion agree on the sign, and span 0.49 eV, or 18% of r²SCAN+rVV10's value. RPBE, without dispersion, has the same sign as r²SCAN+rVV10.", "zero_point_term_to_add_eV": {"r²SCAN+rVV10": 0.0}}, {"quantity": "reverse barrier", "definition": "The energy of the saddle less that of the path's end.", "eV": {"r²SCAN+rVV10": 0.63, "CCSD(T) on a cluster": 1.05, "HSE06-D3(BJ)": 0.79, "rev-vdW-DF2": 0.47, "RPBE": 0.31, "ωB97M-V on a cluster": 1.11}, "agreement": "The slab's 3 methods with dispersion span 0.32 eV, or 51% of r²SCAN+rVV10's value.", "zero_point_term_to_add_eV": {"r²SCAN+rVV10": -0.01}}, {"quantity": "largest rise", "definition": "Each method's own largest rise from one state to a later one, between the reactants and the products, among the states that it calculated. In r²SCAN+rVV10 it's from the adsorbed complex to the saddle.", "eV": {"r²SCAN+rVV10": 2.99, "CCSD(T) on a cluster": 3.65, "HSE06-D3(BJ)": 3.28, "rev-vdW-DF2": 2.76, "RPBE": 3.43, "ωB97M-V on a cluster": 3.62}, "agreement": "The slab's 3 methods with dispersion span 0.52 eV, or 17% of r²SCAN+rVV10's value.", "zero_point_term_to_add_eV": {"r²SCAN+rVV10": -0.02}}, {"quantity": "adsorption energy", "definition": "The energy of the adsorbed complex less that of the reactants apart. It's negative where the gas binds, before it reacts. Only places near the reacting sites were searched.", "eV": {"r²SCAN+rVV10": -0.27, "CCSD(T) on a cluster": -0.26, "HSE06-D3(BJ)": -0.28, "rev-vdW-DF2": -0.25, "RPBE": 0.24, "ωB97M-V on a cluster": -0.28}, "agreement": "The slab's 3 methods with dispersion agree on the sign, and span 0.03 eV, or 11% of r²SCAN+rVV10's value. RPBE, without dispersion, has the opposite sign to r²SCAN+rVV10.", "zero_point_term_to_add_eV": {"r²SCAN+rVV10": 0.02}}, {"quantity": "reaction energy", "definition": "The energy of the path's end less that of the reactants apart. It's negative where the step releases energy. The product is the minimum in which this path ends, and may not be the lowest.", "eV": {"r²SCAN+rVV10": 2.08, "CCSD(T) on a cluster": 2.34, "HSE06-D3(BJ)": 2.22, "rev-vdW-DF2": 2.04, "RPBE": 3.12, "ωB97M-V on a cluster": 2.23}, "agreement": "The slab's 3 methods with dispersion agree on the sign, and span 0.18 eV, or 9% of r²SCAN+rVV10's value. RPBE, without dispersion, has the same sign as r²SCAN+rVV10.", "zero_point_term_to_add_eV": {"r²SCAN+rVV10": 0.01}}, {"quantity": "reaction energy to the lowest product found", "definition": "The same equation's energy, to the lowest product of a separate search over sites and conformers, which a learned potential proposed and DFT relaxed. No path to that product was calculated. This case's series take this value. Its route or site: directly. In it O57 is bonded to Si53 and Cl106; Si81 is bonded to O78, O85, Cl101 and Cl105; Cl105 is bonded to Si81; Cl106 is bonded to O57 and Si53. r²SCAN+rVV10 chose that product, and in RPBE the record's other one is lower.", "eV": {"r²SCAN+rVV10": 1.96, "HSE06-D3(BJ)": 2.08, "rev-vdW-DF2": 2.0, "RPBE": 3.21}, "agreement": "The slab's 3 methods with dispersion agree on the sign, and span 0.12 eV, or 6% of r²SCAN+rVV10's value. RPBE, without dispersion, has the same sign as r²SCAN+rVV10."}], "rate_constants": {"about": "log₁₀ of rates in s⁻¹ over one saddle at one site, by harmonic transition-state theory. Each takes its method's energies, and r²SCAN+rVV10's quantum vibrations of the atoms that the zero-point terms cover, with those under 50 cm⁻¹ raised to that. The spread is that of the methods with dispersion. It isn't the whole error, since tunnelling, other paths, anharmonic motion and the other atoms' entropy are left out. None is given where a barrier is too low for the theory, or from a molecule that the method binds by under 3kT. They haven't been checked against measurements, and aren't rates of growth or etching.", "tables": [{"of": "From the gas over the saddle. It's for a free site and an ideal gas at 1 Torr, and holds while adsorbed molecules mostly desorb again. None is given where they would mostly fill the site.", "rates": [{"celsius": 25, "log10_per_second": {"r²SCAN+rVV10": -44.8, "CCSD(T) on a cluster": -56.1, "HSE06-D3(BJ)": -49.6, "rev-vdW-DF2": -41.2, "RPBE": -56.8, "ωB97M-V on a cluster": -55.2}, "spread_in_decades": 14.9}, {"celsius": 250, "log10_per_second": {"r²SCAN+rVV10": -24.8, "CCSD(T) on a cluster": -31.3, "HSE06-D3(BJ)": -27.6, "rev-vdW-DF2": -22.8, "RPBE": -31.7, "ωB97M-V on a cluster": -30.8}, "spread_in_decades": 8.5}, {"celsius": 600, "log10_per_second": {"r²SCAN+rVV10": -14.0, "CCSD(T) on a cluster": -17.9, "HSE06-D3(BJ)": -15.7, "rev-vdW-DF2": -12.8, "RPBE": -18.1, "ωB97M-V on a cluster": -17.6}, "spread_in_decades": 5.1}]}, {"of": "From the adsorbed complex over the saddle. The molecule can desorb instead, so this doesn't rank gases by how readily they react.", "rates": [{"celsius": 25, "log10_per_second": {"r²SCAN+rVV10": -39.1, "CCSD(T) on a cluster": -50.4, "HSE06-D3(BJ)": -44.1, "rev-vdW-DF2": -35.3, "RPBE": null, "ωB97M-V on a cluster": -49.8}, "spread_in_decades": 15.1}, {"celsius": 250, "log10_per_second": {"r²SCAN+rVV10": -17.5, "CCSD(T) on a cluster": -24.0, "HSE06-D3(BJ)": -20.4, "rev-vdW-DF2": -15.4, "RPBE": null, "ωB97M-V on a cluster": -23.6}, "spread_in_decades": 8.6}, {"celsius": 600, "log10_per_second": {"r²SCAN+rVV10": -6.1, "CCSD(T) on a cluster": -9.9, "HSE06-D3(BJ)": -7.8, "rev-vdW-DF2": -4.8, "RPBE": null, "ωB97M-V on a cluster": -9.7}, "spread_in_decades": 5.1}]}, {"of": "Backwards from the path's end over the saddle.", "rates": [{"celsius": 25, "log10_per_second": {"r²SCAN+rVV10": 2.0, "CCSD(T) on a cluster": -5.1, "HSE06-D3(BJ)": -0.6, "rev-vdW-DF2": 4.7, "RPBE": 7.5, "ωB97M-V on a cluster": -6.1}, "spread_in_decades": 10.8}, {"celsius": 250, "log10_per_second": {"r²SCAN+rVV10": 6.6, "CCSD(T) on a cluster": 2.5, "HSE06-D3(BJ)": 5.1, "rev-vdW-DF2": 8.1, "RPBE": 9.7, "ωB97M-V on a cluster": 2.0}, "spread_in_decades": 6.1}, {"celsius": 600, "log10_per_second": {"r²SCAN+rVV10": 9.0, "CCSD(T) on a cluster": 6.6, "HSE06-D3(BJ)": 8.1, "rev-vdW-DF2": 9.9, "RPBE": 10.9, "ωB97M-V on a cluster": 6.2}, "spread_in_decades": 3.7}]}]}, "states": {"about": "All of these are r²SCAN+rVV10's, unless a key names another method. An atom's number is its place in the cell, and a bonded neighbour is any atom within about 1.3 times the sum of the covalent radii, which at a saddle can be a mere contact. Energies count from the surface before the step, with any arriving gas far away. An imaginary wavenumber is from DFT's curvature along a direction that the optimiser's model gave, so its size is roughly a lower limit. A slab's gap and edges are those of the whole thin slab at its k-points, surface states and underside included, so they aren't the material's own. Where a molecule has no bound empty level, its LUMO is a state of its box. The dipole is the whole cell's, and is positive where its positive end is on top. Bader's charges are from VASP's smooth valence density, in basins that critic2 found, and in tests lay up to 0.23 e from those of our DFT code (about 6% of Si's, and 10% of H's). ", "in_order": [{"state": "the surface before the step", "is": "a minimum", "lengths_Å": {"Si81–O57": 1.62}, "bonded_neighbours_Å": {"O57": "Si53 1.61, Si81 1.62", "Si81": "O85 1.61, O78 1.61, O57 1.62, Cl101 2.01"}, "bader_charges_e": {"O57": -1.63, "Si81": 3.18}, "gap_eV": {"r²SCAN+rVV10": 6.8, "HSE06-D3(BJ)": 7.76}, "band_edges_from_the_vacuum_eV": {"r²SCAN+rVV10": {"highest_filled": -8.57, "lowest_empty": -1.77}, "HSE06-D3(BJ)": {"highest_filled": -9.28, "lowest_empty": -1.51}}, "dipole_e_Å": -0.62, "angles_deg": {"Si81–O57–Si53": 141}}, {"state": "the arriving gas", "is": "a molecule of Cl₂", "lengths_Å": {"Cl105–Cl106": 1.99}, "bonded_neighbours_Å": {"Cl105": "Cl106 1.99", "Cl106": "Cl105 1.99"}, "bader_charges_e": {"Cl105": 0.0, "Cl106": 0.0}, "homo_lumo_gap_eV": {"r²SCAN+rVV10": 3.5, "HSE06-D3(BJ)": 4.8}}, {"state": "the adsorbed complex", "is": "a minimum off the path, the lowest that was found with the gas whole, which may lie at another site", "energy_eV": -0.27, "lengths_Å": {"Cl105–Cl106": 1.99, "Cl106–Cl102": 3.35, "Cl106–Cl101": 3.57}, "bonded_neighbours_Å": {"Cl101": "Si81 2.01", "Cl102": "Si82 2.02", "Cl105": "Cl106 1.99", "Cl106": "Cl105 1.99"}, "bader_charges_e": {"Cl101": -0.75, "Cl102": -0.74, "Cl105": -0.01, "Cl106": 0.0, "sum over the atoms from the gas": -0.01}, "gap_eV": {"r²SCAN+rVV10": 3.48, "HSE06-D3(BJ)": 4.79}, "dipole_e_Å": -0.63}, {"state": "the path's start", "is": "a minimum", "energy_eV": -0.23, "lengths_Å": {"Si81–Cl105": 5.81, "O57–Cl106": 6.47, "Cl105–Cl106": 1.99, "Si81–O57": 1.62}}, {"state": "the saddle", "is": "a saddle", "energy_eV": 2.72, "lengths_Å": {"Si81–Cl105": 2.68, "O57–Cl106": 1.85, "Cl105–Cl106": 2.31, "Si81–O57": 2.95}, "angles_deg": {"Cl106–Cl105–Si81": 51, "O57–Si81–Cl105": 94, "Cl105–Cl106–O57": 167, "Si81–O57–Cl106": 48}, "bonded_neighbours_Å": {"O57": "Si53 1.63, Cl106 1.85", "Si81": "O78 1.60, O85 1.61, Cl101 2.02, Cl106 2.18, Cl105 2.68", "Cl105": "Cl106 2.31, Si81 2.68", "Cl106": "O57 1.85, Si81 2.18, Cl105 2.31"}, "bader_charges_e": {"O57": -1.15, "Si81": 3.06, "Cl105": -0.38, "Cl106": -0.02, "sum over the atoms from the gas": -0.41}, "gap_eV": {"r²SCAN+rVV10": 3.87, "HSE06-D3(BJ)": 4.94}, "dipole_e_Å": -0.68}, {"state": "the path's end", "is": "a minimum", "energy_eV": 2.08, "lengths_Å": {"Si81–Cl105": 2.05, "O57–Cl106": 1.69, "Cl105–Cl106": 2.86, "Si81–O57": 3.49}, "bonded_neighbours_Å": {"O57": "Si53 1.65, Cl106 1.69", "Si81": "O78 1.62, O85 1.62, Cl101 2.03, Cl105 2.05", "Cl105": "Si81 2.05", "Cl106": "O57 1.69, Si53 2.63"}, "bader_charges_e": {"O57": -1.03, "Si81": 3.1, "Cl105": -0.72, "Cl106": 0.19, "sum over the atoms from the gas": -0.53}, "gap_eV": {"r²SCAN+rVV10": 3.88, "HSE06-D3(BJ)": 5.26}, "dipole_e_Å": -0.61, "other_bonds_since_the_reactants": "Si53–Cl106 formed"}]}, "structures": {"about": "Positions in Å of the reacting groups and the atoms that hold them, with the vacuum along +z. The minima and saddles are r²SCAN+rVV10's. The slab is periodic in its plane, so two bonded atoms may be printed a cell apart.", "the path's start": "Si53 6.44 9.91 11.35; O57 5.40 11.07 11.77; O78 3.96 13.15 12.37; Si81 5.24 12.28 12.83; O85 6.56 13.21 12.85; Cl101 4.96 11.58 14.69; Cl105 2.76 9.03 16.95; Cl106 1.70 7.73 15.88", "the saddle": "Si53 6.44 9.88 11.34; O57 5.27 10.96 11.66; O78 3.88 13.47 12.41; Si81 5.03 13.25 13.50; O85 6.52 13.33 12.90; Cl101 4.89 14.76 14.83; Cl105 4.54 11.73 15.65; Cl106 4.93 11.08 13.47", "the path's end": "Si53 6.48 9.85 11.31; O57 5.29 10.98 11.44; O78 3.81 13.53 12.51; Si81 4.91 13.62 13.69; O85 6.36 13.42 12.99; Cl101 4.85 15.41 14.65; Cl105 4.58 12.45 15.34; Cl106 4.73 10.78 13.03"}, "run_times": ["search for the lowest product with the learned potential PET-MAD and D3(BJ), 2 runs (106 atoms): 293 to 341 s each on 16 vCPUs (AMD EPYC).", "search for the step's paths with the learned potential PET-MAD and D3(BJ) (106 atoms): 1,105 s on 16 vCPUs (AMD EPYC).", "starts for a second search with the learned potential PET-MAD and D3(BJ) (106 atoms): 489 s on 8 vCPUs (AMD EPYC).", "searches for saddles and their ends with a learned potential, and not DFT (106 atoms): 181 s on one shared H100.", "single points on a second search's paths with the learned potential PET-MAD and D3(BJ) (106 atoms): 59 s on 4 vCPUs (AMD EPYC).", "first guesses at the step's saddles with the learned potential PET-MAD and D3(BJ) (106 atoms): 359 s on 16 vCPUs (AMD EPYC).", "relaxations with a learned potential, and not DFT (106 atoms): 36 s on one shared H100.", "checks of the proposed structures with the learned potential PET-MAD and D3(BJ) (106 atoms): 21 s on 8 vCPUs (AMD EPYC).", "single points of a molecule or a capped cluster in HSE06-D3(BJ), ωB97M-V, r²SCAN+rVV10, in a triple-zeta basis, in PySCF, 5 runs (2 to 13 atoms): 11 to 107 s each on 8 vCPUs (AMD EPYC, Intel Xeon).", "CCSD(T) of a molecule or a capped cluster in a triple-zeta basis, with MP2 in a quadruple-zeta one, in PySCF, 2 runs (2 to 11 atoms): 8 to 137 s each on 8 vCPUs (AMD EPYC, Intel Xeon).", "CCSD(T) of a molecule or a capped cluster in a triple-zeta basis, with MP2 in a quadruple-zeta one, in PySCF, 3 runs (13 atoms): 276 to 370 s each on 16 vCPUs (AMD EPYC)."]}